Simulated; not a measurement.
{"formula": "BaBi2B4O10", "space_group": "P2_1/c", "property": "point defect", "of": {"defect": "Sn on Bi's site", "site": ["Bi", "4e", 0.273, 0.6493, 0.6283]}, "method": {"name": "DD-RSH-CAM supercell at one k-point, with the atoms held where r²SCAN left them after a search in PBEsol, and corrected for its size", "program": "VASP 6.6.1, with our DFT code for the band gap and the permittivities, and pydefect 0.10.1 for the correction", "known_error": "Seventeen donors' levels were 0.19 eV from measured ones on average, but the six deeper than 0.1 eV were 0.4 off and the worst 1.7."}, "notes": ["Only the nearest neighbours are listed, so longer bonds may be left out.", "The remaining notes are on the crystal's structure and ground state.", "With spin–orbit coupling a gap in r²SCAN is usually too narrow, so it needn't be nearer the real one than the gap without."], "caution": "Some of these results are doubtful; see the notes after them.", "structure": {"cell": {"a": 10.173, "b": 6.392, "c": 12.491, "beta": 102.99}, "sites": [["Ba", "4e", 0.1276, 0.0936, 0.3765], ["Bi", "4e", 0.273, 0.6493, 0.6283], ["Bi", "4e", 0.4834, 0.178, 0.6169], ["B", "4e", 0.0063, 0.1094, 0.1048], ["B", "4e", 0.1971, 0.1292, 0.659], ["B", "4e", 0.2166, 0.5842, 0.3276], ["B", "4e", 0.3879, 0.2049, 0.8297], ["O", "4e", 0.0556, 0.5818, 0.6374], ["O", "4e", 0.0889, 0.2353, 0.5766], ["O", "4e", 0.1264, 0.6641, 0.3996], ["O", "4e", 0.1323, 0.0083, 0.73], ["O", "4e", 0.2733, 0.5024, 0.0966], ["O", "4e", 0.2874, 0.7272, 0.7982], ["O", "4e", 0.2889, 0.2124, 0.2257], ["O", "4e", 0.313, 0.0653, 0.8885], ["O", "4e", 0.4385, 0.124, 0.4054], ["O", "4e", 0.4959, 0.0965, 0.7901]], "relaxed_in": "r²SCAN", "starting_structure": "a calculated one from the Materials Project"}, "values": {"host_band_gap_eV": 5.88, "stable_charges": [1, 0, -1], "transition_levels": [{"charges": "+1/0", "above_valence_band_eV": 2.87, "below_conduction_band_eV": 3.01}, {"charges": "0/-1", "above_valence_band_eV": 3.11, "below_conduction_band_eV": 2.77}]}, "ground_state": {"method": "r²SCAN", "program": "our DFT code", "energy_above_hull_meV_per_atom": 0, "magnetic_order": "none"}, "notes_on_the_results": {"notes": ["Charges from +1 to −1 were calculated, in a supercell of 136 atoms whose images lie 12.0 Å apart. There, at one mean-value k-point, away from Γ, VASP relaxed ten defect structures with PBEsol, and then, with r²SCAN, the best at each charge that the defect held. A relaxation stops, often at its first step in the second functional, once it is predicted to gain under 4 meV more in the first or 8 meV in the second, and that gain is counted. One that runs out of steps may have up to 50 meV left. The size correction (after Kumagai and Oba) uses a static permittivity of 11.1 to 16.0 by axis. Of two sites it is on the one that is lowest at a charge of −1, by 0.13 eV in PBEsol. Its other charges were started only there, and on another site its levels may differ.", "VASP then ran DD-RSH-CAM on three of the defect's structures and on the perfect cell, with the atoms held. Those are the states that were stable in r²SCAN or might become so, and the hybrid hasn't tested any other charge. The valence-band top is the perfect cell's highest level, moved by r²SCAN's step from its k-point to the true top, and the gap of 5.9 eV is DD-RSH-CAM's by our DFT code. These values leave out spin–orbit coupling, which narrows the ground state's gap by 0.41 eV. DD-RSH-CAM's share of exact exchange falls from 100% at short range to 26% at long range, which is the inverse of the crystal's electronic permittivity, and is half way between at 0.3 Å.", "As the Fermi level rises through the gap, the defect's charge goes from +1 to 0, then −1. (+1/0) lies 2.87 eV above the valence-band top and 3.01 eV below the conduction-band bottom. (0/−1) lies 3.11 eV above the valence-band top and 2.77 eV below the conduction-band bottom.", "Counting from the valence-band top, the study from r²SCAN's energies, in HSE06's gap of 4.7 eV, has (+1/0) at 2.14 eV; (0/−1) at 2.38 eV. That puts (+1/0) 2.56 eV and (0/−1) 2.32 eV below HSE06's conduction-band bottom.", "At a charge of −1, it has 5 O at 2.19 to 2.67 Å, where Bi had 5 O at 2.15 to 2.60 Å. At a charge of 0, with one unpaired electron and 49% of the atoms' spin on one Sn, it has 5 O at 2.06 to 2.55 Å, where Bi had 5 O at 2.15 to 2.60 Å. At a charge of +1, it has 5 O at 2.00 to 2.26 Å, where Bi had 5 O at 2.15 to 2.60 Å, and lies 0.5 Å off the site.", "At a charge of 0, DD-RSH-CAM leaves a force of 0.8 eV/Å, net of any in the perfect cell, on an atom, so that state might gain up to some tenths of an eV by relaxing.", "The charge 0 is stable by only 0.12 eV, which is within this method's error, so it may not be stable at all. In our tests on nine oxides of Zn, Cd or main-group metals, DD-RSH-CAM's gap was always wider than the measured one, by 0.7 eV on average. So this gap may be too wide, and levels may lie nearer one edge or both than is given.", "The remaining notes are on the crystal's structure and ground state.", "The ground state's band edges weren't searched for again with spin–orbit coupling, so its gap with that may be too wide.", "Without spin–orbit coupling, a wide gap in r²SCAN of an oxide of Bi is typically within about 10% of the measured edge of absorption."]}, "run_times": {"this_property": ["Our DFT code, r²SCAN DFPT permittivity and Born charges with their ground state (68 atoms, 18 k-points, further k-points of its own for the field's response): 6 s on one H100 GPU.", "Our DFT code, RPA@r²SCAN dielectric matrix at one q-point with its ground state (68 atoms, 2 k-points, 3,302 empty bands, 100 eV screening cutoff): 6.2 min on 16 vCPUs (AMD EPYC).", "Our DFT code, DD-RSH-CAM single point (68 atoms, 12 k-points): 6.3 min on 32 vCPUs (AMD EPYC).", "Our DFT code, DD-RSH-CAM's screened stand-in single point with band energies (68 atoms, 12 k-points, bands at 2 k-points): 6.2 min on 32 vCPUs (AMD EPYC).", "Our DFT code, r²SCAN single point (68 atoms, 18 k-points): 20 s on 16 vCPUs (AMD EPYC).", "Our DFT code, HSE06 single point with band energies (68 atoms, 12 k-points, bands at 2 k-points): 6.1 min on 32 vCPUs (AMD EPYC).", "Our DFT code, r²SCAN single point with band energies (68 atoms, 30 k-points, bands at 4 k-points): 18 s on 16 vCPUs (AMD EPYC).", "Our DFT code, r²SCAN DFPT Γ-point phonons, permittivity and Born charges with their ground state (68 atoms, 18 k-points, further k-points of its own for the field's response): 7.0 min on 16 vCPUs (AMD EPYC).", "pydefect, finite-size charge corrections, 11 runs: 2 to 6 s each on 4 vCPUs, summing to 42 s.", "Its runs, timed or not, include those on the perfect crystal, and the semilocal search for the defect's structures."]}}